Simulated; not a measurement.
{"formula": "Sr3Pd7Pt2", "space_group": "R-3m", "property": "Bader charges", "method": {"name": "r²SCAN, with Bader's analysis of the density", "program": "our DFT code", "known_error": "In our tests on over 100 crystals, our DFT code's and VASP's mean charges of an element differed by 0.01 e in the median, and by about 0.3 e at most, in perchlorates, where our DFT code's match a calculation with all the electrons."}, "notes": ["Sites are numbered by element in the order of the structure's list, and are given only where an element's atoms differ by 0.05 e or more.", "A Bader charge is not an oxidation state: in a salt it's usually smaller, and in an alloy it also counts how the atoms share the space.", "Our own script averages the atoms' charges, and gives any maximum of the density on a bond between two like atoms of a non-metal or metalloid to those atoms.", "Electrons between the atoms, as in an electride, count as an atom's unless the density has a maximum there.", "The values leave out spin–orbit coupling."], "values": {"mean_charges_e": {"Sr": 1.37, "Pd": -0.45, "Pt": -0.5}, "charges_of_unlike_sites_e": {"Sr1": 1.44, "Sr2": 1.34, "Pd1": -0.61, "Pd2": -0.42}, "mean_basin_volumes_Å3": {"Sr": 17.7, "Pd": 19.9, "Pt": 20.3}}, "structure": {"cell": {"a": 5.508, "c": 26.584}, "sites": [["Sr", "3a", 0, 0, 0], ["Sr", "6c", 0, 0, 0.1394], ["Pd", "3b", 0, 0, 0.5], ["Pd", "18h", 0.1658, 0.8342, 0.2513], ["Pt", "6c", 0, 0, 0.3327]], "relaxed_in": "r²SCAN", "starting_structure": "a calculated one from the Open Quantum Materials Database"}, "ground_state": {"method": "r²SCAN", "program": "our DFT code", "energy_above_hull_meV_per_atom": 69, "magnetic_order": "none"}, "run_times": {"this_property": ["Our DFT code, r²SCAN single point with Bader charges (12 atoms, 500 k-points): 67 s on 4 vCPUs (Intel Xeon)."]}}